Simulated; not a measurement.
{"formula": "ScZr3", "space_group": "Pmmn", "property": "plasma frequency and Fermi velocity", "method": {"name": "r²SCAN", "program": "The DFT code and BoltzTraP2 26.3.1", "known_error": "In our tests on 28 metals, its plasma frequencies missed the measured ones by 13% in the median and were mostly too high, most of all in the magnets Fe and FeSn, at 1.7 and 2.6 times the measured."}, "notes": ["BoltzTraP2 interpolated the bands from 3276 irreducible k-points. The sums over the Fermi surface are at 300 K, without spin–orbit coupling. The plasma frequency is Drude's, unscreened. All electrons are taken to have one mean free path λ, which isn't calculated. Correlations that make electrons heavier are left out."], "values": {"plasma_frequency_eV": 3.12, "rms_fermi_velocity_1e5_m_per_s": 3.61, "resistivity_times_mean_free_path_1e-16_ohm_m2": 19.8, "lowest_plasma_frequency_eV": 2.94, "highest_plasma_frequency_eV": 3.38, "resistivity_times_mean_free_path_along_best_axis_1e-16_ohm_m2": 16.4, "resistivity_times_mean_free_path_along_worst_axis_1e-16_ohm_m2": 23.5}, "structure": {"origin_choice": 2, "cell": {"a": 5.121, "b": 6.518, "c": 5.65}, "sites": [["Sc", "2a", 0.25, 0.25, 0.1648], ["Zr", "2b", 0.25, 0.75, 0.1669], ["Zr", "4e", 0.25, 0.0013, 0.6674]], "relaxed_in": "r²SCAN", "starting_structure": "a calculated one from the Open Quantum Materials Database"}, "ground_state": {"method": "r²SCAN", "program": "dft", "energy_above_hull_meV_per_atom": 10, "magnetic_order": "none"}, "notes_on_the_results": {"notes": ["The plasma frequency is 3.38 eV along b, 3.02 along a and 2.94 along c, with a root mean square of 3.12. On their own k-mesh, these sums have 0.67 states per eV and atom at the Fermi level.", "The resistivity times λ is 16.4 × 10⁻¹⁶ Ω m² along b, 20.9 along a and 23.5 along c, with a harmonic mean of 19.8."]}, "run_times": {"this_property": ["r²SCAN single point with band energies (8 atoms, 240 k-points, bands at 84 k-points): 21 s on 4 vCPUs (AMD EPYC).", "r²SCAN single point with band energies, 9 runs (8 atoms, 240 k-points): from 9 s (bands at 180 k-points) to 27 s (bands at 1,638 k-points) on 16 vCPUs (AMD EPYC), summing to 2.4 min.", "BoltzTraP2, band interpolation and Boltzmann transport, 4 runs (8 atoms, 10 bands): from 3 s (84 irreducible k-points) to 9 s (1,224 irreducible k-points) on 4 vCPUs (AMD EPYC), summing to 19 s.", "BoltzTraP2, band interpolation and Boltzmann transport (8 atoms, 10 bands, 3,276 irreducible k-points): 34 s on 32 vCPUs (AMD EPYC).", "Together these used 59 vCPU-minutes."]}}